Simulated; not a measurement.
{"material": "AlN with Sc on 50% of the cation sites, as a (0001) film at +2% biaxial strain", "series": ["AlN with n Sc on cation sites, in a cell of 48 formula units, as a film at +2% strain: the number n changes", "AlN with 24 Sc on cation sites, in a cell of 48 formula units, as a film: the strain changes"], "method": "Plane-wave PAW DFT in our DFT code, with static nuclei, in a neutral periodic cell of 48 formula units, Al24Sc24N48. Structures were searched with the learned potential PET-MAD, which also proposed the steps, and relaxed on r²SCAN+rVV10's forces at the k-point (¼, ¼, ¼). Values in r²SCAN, PBEsol and LDA are each relaxed again in that functional, on its own lattice, and HSE06's are single points on the r²SCAN+rVV10 structures. Energies, gaps and charges are taken on four k-points that include Γ, after a search for lower electronic states, which also tries spin in the main method, and in the others if the gap is narrow. A gap is between the last filled and the first empty level there, a defect's included. The smooth cutoff is centred at 570 eV, or 510 eV in HSE06. The film is a bulk cell with no surfaces, whose plane is held at this strain from the same composition's stress-free wurtzite phase (positive is tensile). Its height is free. The cations are in one fixed quasi-random arrangement. Coordinations are Hoppe's effective ones, with their weighted bond lengths. The dopants' and vacancies' sites aren't searched again in the reversed state, so it can differ in energy. Uniform reversal is a climbing elastic band on which the columns of atoms along c are held in step. The atoms are otherwise free. A barrier is its top over the starting state. That top wasn't tested for a second unstable direction, so a lower way may lie beside it. The polarisation is half the charge that a reversal moves along c, by Berry phases. Those phases, and the images' and the reversed state's energies, are at (¼, ¼, ¼). The steepest slope is the field along c at which the band's own path would run downhill throughout. Nothing is relaxed in a field, so it only estimates the intrinsic coercive field. Real films switch by nuclei and moving walls, at lower fields. The free path holds no atoms, and its barrier depends on the cell's size. It was searched with PET-MAD, on which its way between the saddles rests. The other methods have only the saddle that is highest in the main one.", "known_errors": ["The checks against measurements give mean differences, for r²SCAN+rVV10 unless another method is named. Our marks were set beforehand. A value's is in brackets, and changes between compositions or stresses have to be within 50% of their size, with 80% going the right way.", "The polarisation, against the remanent one of AlScN, AlBN, AlYN, AlGdN, GaScN and ZnMgO films: 7% off on 15 values (mark 10%); the changes are 37% off; 6 of 6 go the right way. This met our marks.", "The steepest slope of a uniform reversal's energy against its polarisation, in stress-free cells, against alloy films' coercive fields: 4.0 times as large on 9 values (mark 50%). This missed our marks. In clamped AlScN it's 6 times. Films switch by nuclei and moving walls.", "That slope's relative changes, against those of coercive fields: the changes are 39% off; 12 of 14 go the right way. This met our marks.", "Barriers have no measured values. Other dopants weren't checked, nor the effects of vacancies.", "VASP's r²SCAN+rVV10 differs by 1% on 6 barriers (of 228 meV per formula unit on average).", "In undoped crystals, on 24 barriers (of 409 meV per formula unit on average), the differences from the RPA are 3% for r²SCAN+rVV10, 4% for r²SCAN, 8% for PBEsol, 4% for LDA and 2% for HSE06.", "The free path is searched twice, the second time harder, and the lower sound one is kept. ", "Our DFT code warns that the Berry phases' mesh is coarse, but 2×2×4 k-points changed 7 polarisations by 0.2% at most.", "Another quasi-random arrangement of the dopants changed 12 uniform barriers by 4% on average, and 19 meV per formula unit at most."], "doubts": ["Some of these results are doubtful; see the notes after them."], "starting_state": {"r²SCAN+rVV10": {"a_A": 3.452, "c_A": 4.591, "c_over_a": 1.33, "mean_u": 0.4478, "least_and_most_buckling_of_a_column_A": [0.05, 0.38], "volume_per_cation_site_A3": 23.69, "by_element": {"Al": {"coordination": 4.0, "bond_A": 1.932, "bader_charge_e": 2.5}, "Sc": {"coordination": 4.5, "bond_A": 2.127, "bader_charge_e": 1.89}, "N": {"coordination": 4.0, "bond_A": 2.01, "bader_charge_e": -2.19}}, "mean_stress_in_the_plane_GPa": 2.3}, "gap_eV": {"r²SCAN+rVV10": 1.9, "HSE06": 2.7}}, "uniform_reversal": {"by the layered hexagonal structure": {"motion": "Each buckled layer flattens, and buckles the other way.", "barrier_meV_per_formula_unit": {"r²SCAN+rVV10": 14.2, "r²SCAN": 28.5, "HSE06": 14.6}, "polarisation_uC_per_cm2": {"r²SCAN+rVV10": 51.7, "r²SCAN": 60.6}, "steepest_slope_as_a_field_there_and_back_MV_per_cm": {"r²SCAN+rVV10": [3.0, 2.7], "r²SCAN": [5.1, 4.8]}, "reversed_state's_energy_meV_per_formula_unit": {"r²SCAN+rVV10": 0.5, "r²SCAN": 1.2}, "r²SCAN+rVV10": {"anions'_mean_travel_against_the_cations_A": 0.471, "effective_charge_of_an_anion_over_that_travel_e": -3.25, "images": {"charge_switched_uC_per_cm2": [0.0, 5.5, 11.9, 20.0, 28.8, 39.5, 51.6, 63.6, 73.8, 82.6, 90.4, 97.8, 103.5], "energy_meV_per_formula_unit": [0.0, 1.0, 3.5, 7.0, 10.3, 12.8, 13.7, 12.7, 10.3, 7.3, 4.2, 1.5, 0.5], "largest_force_left_eV_per_A": 0.03}}, "top": {"r²SCAN+rVV10": {"a_A": 3.452, "c_A": 4.388, "c_over_a": 1.271, "mean_u": 0.499, "least_and_most_buckling_of_a_column_A": [-0.01, 0.03], "volume_per_cation_site_A3": 22.65, "by_element": {"Al": {"coordination": 4.3, "bond_A": 1.962, "bader_charge_e": 2.51}, "Sc": {"coordination": 4.8, "bond_A": 2.112, "bader_charge_e": 1.87}, "N": {"coordination": 4.4, "bond_A": 2.029, "bader_charge_e": -2.19}}, "mean_stress_in_the_plane_GPa": -5.3}, "gap_eV": {"r²SCAN+rVV10": 1.35, "HSE06": 2.12}}}}, "lowest_free_path_found": {"search": "PET-MAD relaxed 10 paths, towards 1 reversed state. The one that was kept, by its r²SCAN+rVV10 top, began as the route by the layered hexagonal structure, taken as a moving front. It has 4 high summits in PET-MAD, of which r²SCAN+rVV10 refined 1.", "barrier_meV_per_formula_unit": {"r²SCAN+rVV10": 10.3, "r²SCAN": 17.7, "HSE06": 10.4}, "r²SCAN+rVV10": {"barrier_eV_per_cell": 0.49, "barrier_over_the_lowest_uniform_one": 0.73, "columns_at_the_top": {"under a fifth of the way": 5, "on their way": 18, "over four fifths of the way": 1}}, "top": {"r²SCAN+rVV10": {"a_A": 3.452, "c_A": 4.457, "c_over_a": 1.291, "mean_u": 0.4815, "least_and_most_buckling_of_a_column_A": [-0.22, 0.26], "volume_per_cation_site_A3": 23.0, "by_element": {"Al": {"coordination": 4.1, "bond_A": 1.946, "bader_charge_e": 2.5}, "Sc": {"coordination": 4.7, "bond_A": 2.119, "bader_charge_e": 1.88}, "N": {"coordination": 4.2, "bond_A": 2.019, "bader_charge_e": -2.19}}, "mean_stress_in_the_plane_GPa": -2.7}, "gap_eV": {"r²SCAN+rVV10": 1.5, "HSE06": 2.28}}}, "changes": {"from": "AlN with Sc on 50% of the cation sites, as a (0001) film at 0% biaxial strain", "the barrier to uniform reversal by the layered hexagonal structure, in meV per formula unit": {"r²SCAN+rVV10": -62.6, "r²SCAN": -72.1, "HSE06": -62.4, "methods_agree_on_the_sign": "yes among these, but the wurtzite phase isn't kept in PBEsol and LDA", "note": "The other case's record lists a doubt on this."}, "the barrier on the lowest free path found, in meV per formula unit": {"r²SCAN+rVV10": -27.5, "r²SCAN": -24.7, "HSE06": -26.0, "methods_agree_on_the_sign": "yes among these, but the wurtzite phase isn't kept in PBEsol and LDA", "note": "The other case's record lists a doubt on this."}, "the polarisation that reverses by the layered hexagonal structure, in μC/cm²": {"r²SCAN+rVV10": -28.5, "r²SCAN": -25.8, "methods_agree_on_the_sign": "yes among these, but the wurtzite phase isn't kept in PBEsol and LDA", "note": "The other case's record lists a doubt on this."}}, "r²SCAN+rVV10_structure_at_the_top_by_the_layered_hexagonal_structure": {"cell_A": [[10.357, 0.0, 0.0], [0.0, 11.959, 0.0], [0.0, 0.0, 8.776]], "fractional_positions": {"Al": "0.9969 0.0087 0.9825; 0.1591 0.2459 0.9821; 0.9948 0.0063 0.4901; 0.1591 0.2490 0.4921; 0.9935 0.1736 0.7340; 0.1540 0.4120 0.7323; 0.9958 0.6647 0.2431; 0.9909 0.4956 0.4911; 0.9934 0.6583 0.7295; 0.3365 0.1739 0.2420; 0.5006 0.4141 0.2437; 0.5060 0.2517 0.4876; 0.5089 0.9205 0.2394; 0.5093 0.9218 0.7354; 0.8340 0.2506 0.9800; 0.6745 0.0011 0.4889; 0.8335 0.2507 0.4953; 0.6724 0.1668 0.7310; 0.8317 0.4143 0.7328; 0.6690 0.4962 0.9827; 0.8356 0.9118 0.2464; 0.6720 0.4974 0.4923; 0.8350 0.7448 0.4881; 0.6758 0.6626 0.7337", "Sc": "0.9980 0.1648 0.2397; 0.1599 0.4095 0.2396; 0.9925 0.4942 0.9823; 0.1568 0.7536 0.9864; 0.1618 0.9246 0.2386; 0.1536 0.7500 0.4874; 0.1635 0.9252 0.7351; 0.3383 0.0067 0.9896; 0.5060 0.2522 0.9889; 0.3430 0.0081 0.4854; 0.3321 0.1761 0.7345; 0.5092 0.4172 0.7332; 0.3303 0.4907 0.9858; 0.5060 0.7500 0.9829; 0.3324 0.6661 0.2380; 0.3295 0.4896 0.4880; 0.5092 0.7539 0.4907; 0.3298 0.6657 0.7360; 0.6778 0.0019 0.9869; 0.6684 0.1642 0.2450; 0.8258 0.4162 0.2411; 0.8369 0.7490 0.9859; 0.6701 0.6627 0.2397; 0.8371 0.9156 0.7292", "N": "0.9852 0.9968 0.2412; 0.1745 0.2390 0.2416; 0.9949 0.1686 0.4924; 0.1473 0.4091 0.4903; 0.9966 0.0172 0.7307; 0.1501 0.2541 0.7311; 0.9957 0.1697 0.9787; 0.1582 0.4014 0.9836; 0.9939 0.5086 0.2406; 0.1526 0.7486 0.2385; 0.9866 0.6553 0.4896; 0.1579 0.9286 0.4863; 0.9947 0.4961 0.7290; 0.1496 0.7476 0.7344; 0.9983 0.6609 0.9828; 0.1566 0.9310 0.9869; 0.3519 0.0107 0.2384; 0.4944 0.2549 0.2454; 0.3341 0.1847 0.4861; 0.5139 0.4121 0.4862; 0.3471 0.9998 0.7352; 0.5156 0.2460 0.7328; 0.3232 0.1788 0.9866; 0.5115 0.4218 0.9863; 0.3391 0.4899 0.2392; 0.5020 0.7616 0.2386; 0.3317 0.6656 0.4883; 0.5170 0.9252 0.4903; 0.3191 0.4887 0.7351; 0.5157 0.7544 0.7361; 0.3302 0.6656 0.9850; 0.5073 0.9196 0.9838; 0.6739 0.9885 0.2448; 0.8329 0.2504 0.2413; 0.6710 0.1661 0.4936; 0.8307 0.4128 0.4946; 0.6661 0.0065 0.7301; 0.8318 0.2519 0.7316; 0.6807 0.1713 0.9851; 0.8198 0.4076 0.9783; 0.6532 0.4937 0.2414; 0.8440 0.7529 0.2452; 0.6788 0.6584 0.4907; 0.8366 0.9139 0.4839; 0.6804 0.5045 0.7319; 0.8354 0.7392 0.7290; 0.6716 0.6525 0.9838; 0.8498 0.9200 0.9858"}}, "notes_on_the_results": {"doubts": ["In PBEsol the stress-free wurtzite phase wasn't kept, so it has no film.", "In LDA the stress-free wurtzite phase wasn't kept, so it has no film."]}, "run_times": ["one route's r²SCAN+rVV10 relaxations and elastic bands in our DFT code, with starts and steps from PET-MAD (96 atoms): 651 s on 8 vCPUs (AMD EPYC).", "a search for paths with PET-MAD, and its r²SCAN+rVV10 saddles in our DFT code, 2 runs (96 atoms): 2,136 to 5,213 s each on 16 vCPUs (AMD EPYC).", "r²SCAN+rVV10 single points in our DFT code, with a search for lower electronic states and Bader charges (96 atoms): 270 s on 16 vCPUs (AMD EPYC).", "the phases, bands and saddle relaxed again in r²SCAN, in our DFT code, with steps from PET-MAD (96 atoms): 915 s on 8 vCPUs (AMD EPYC).", "r²SCAN single points in our DFT code, with a search for lower electronic states (96 atoms): 144 s on 16 vCPUs (AMD EPYC).", "the phases, bands and saddle relaxed again in PBEsol, in our DFT code, with steps from PET-MAD (96 atoms): 102 s on 8 vCPUs (AMD EPYC).", "the phases, bands and saddle relaxed again in LDA, in our DFT code, with steps from PET-MAD (96 atoms): 109 s on 8 vCPUs (AMD EPYC).", "HSE06 single points in our DFT code, with a search for lower electronic states (96 atoms): 74 s on one H200.", "r²SCAN+rVV10 single points in our DFT code, with a search for lower electronic states and Berry phases (96 atoms): 293 s on 16 vCPUs (AMD EPYC).", "r²SCAN single points in our DFT code, with a search for lower electronic states and Berry phases (96 atoms): 341 s on 16 vCPUs (AMD EPYC)."]}